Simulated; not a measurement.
{"formula": "AgMg3(CO3)4", "space_group": "C2", "property": "piezoelectric response", "method": {"name": "r²SCAN, from the Berry phases and stresses of strained cells, the Born charges and the vibrations at Γ, at 0 K, with those charges from Berry phases, and with the electronic permittivity in HSE06, in its magnetic order and averaged over that order's domains", "program": "dft", "known_error": "In our tests of r²SCAN on three crystals like wurtzite, d₃₃ was 2 to 20% from the measured one, and a soft crystal's coefficients, or those whose electrons' and atoms' parts largely cancel, can be much further off; none of those tests was on a magnet."}, "notes": ["Perturbation theory here doesn't take r²SCAN with spin, so the electronic permittivity, on which k² and g rest in part, is HSE06's. In our tests HSE06's electronic permittivity was 5% below the measured one in MnO, and 7 to 25% below PBEsol+U's in four oxides.", "The coefficients are the independent ones of one structural domain, in Voigt's notation, with x along a and y in the plane of a and b. e is for a held strain, and d for a free crystal. Both change sign in the inverted crystal.", "The remaining notes are on the crystal's structure and ground state.", "r²SCAN can choose the wrong magnetic order, or give one to a crystal that really has none."], "caution": "Some of these results are doubtful; see the notes after them.", "structure": {"cell": {"a": 7.504, "b": 9.54, "c": 6.069, "beta": 111.6}, "sites": [["Ag", "2a", 0, 0, 0], ["Mg", "2a", 0, 0.4223, 0], ["Mg", "4c", 0.227, 0.7393, 0.5423], ["C", "2b", 0, 0.0073, 0.5], ["C", "2b", 0, 0.4666, 0.5], ["C", "4c", 0.229, 0.697, 0.0447], ["O", "2b", 0, 0.6012, 0.5], ["O", "2b", 0, 0.8742, 0.5], ["O", "4c", 0.0676, 0.3993, 0.3648], ["O", "4c", 0.0816, 0.0755, 0.3805], ["O", "4c", 0.1783, 0.7609, 0.194], ["O", "4c", 0.2044, 0.2629, 0.0923], ["O", "4c", 0.2171, 0.561, 0.0286]], "relaxed_in": "r²SCAN", "starting_structure": "a calculated one from the Alexandria database"}, "values": {"largest_longitudinal_e_C_per_m2": 0.27, "largest_longitudinal_d_pC_per_N": 1.9, "largest_shear_d_pC_per_N": 3.8, "size_of_hydrostatic_d_pC_per_N": 1.8, "largest_longitudinal_g_mV_m_per_N": 27.2, "largest_thickness_coupling_k2_percent": 0.5, "largest_shear_thickness_coupling_k2_percent": 0.7, "largest_clamped_film_e31f_C_per_m2": 0.24, "largest_harvesting_figure_GPa": 0.89, "e_C_per_m2": {"e14": -0.01, "e16": 0.08, "e21": 0.18, "e22": 0.17, "e23": 0.24, "e25": -0.07, "e34": 0.14, "e36": -0.05}, "d_pC_per_N": {"d14": 0.2, "d16": 1.1, "d21": 0.5, "d22": 0.3, "d23": 1.0, "d25": -0.3, "d34": 3.8, "d36": 0.2}, "elastic_constants_GPa": {"C11": 151, "C12": 83.9, "C13": 83.1, "C22": 220, "C23": 50.1, "C33": 184, "C44": 37.7, "C55": 64.6, "C66": 75.0, "C15": -21.4, "C25": -12.7, "C35": -40.5, "C46": -16.7}}, "ground_state": {"method": "r²SCAN", "program": "dft", "energy_above_hull_meV_per_atom": 22, "magnetic_order": "antiferromagnetic", "kind_of_order_is_decided_in_this_method": false}, "notes_on_the_results": {"notes": ["The longitudinal e is largest in size along (x, y, z) = (−0.34, 0.68, 0.65), at +0.27 C/m². Of that, −0.24 comes from the electrons with the atoms held, and +0.51 from the atoms' shifts.", "A plate's most nearly longitudinal thickness vibration has a coupling k² of up to 0.5%, with the plate's normal along (x, y, z) = (0.08, 0.67, 0.74). Along it, the static permittivity with the cell held is 7.9, and the stiffness against stretching is 153 GPa. A shear thickness vibration's k² is up to 0.7%, with the normal along (x, y, z) = (0.13, 0.00, 0.99). Its motion is along (x, y, z) = (0.00, 1.00, 0.00), with an e of 0.13 C/m² in size and a stiffness at zero field of 34.1 GPa. The static permittivity along that normal is 8.3.", "In a film that its substrate holds in the plane, the transverse coefficient e₃₁,f, which is the charge on its faces for a stretch in the plane, is up to 0.24 C/m² in size, with the film's normal along b. With that normal, e₃₁,f is +0.24 C/m² for a stretch along (x, y, z) = (−0.46, 0.00, 0.89), against +0.09 for one across that. Of the +0.24, −0.06 comes from the electrons with the atoms held, and +0.30 from the atoms' shifts, to which the vibration at 1394 cm⁻¹ (71% C and 29% O, by kinetic energy) gives +0.42. The harvesting figure e₃₁,f²/ε is up to 0.89 GPa, with the normal along b, where the film's relative permittivity is 7.2.", "In size, the largest longitudinal d is 1.9 pC/N, along (x, y, z) = (0.00, 0.60, 0.80). The largest voltage coefficient g of a plate with electrodes on its faces, which is d over the free crystal's permittivity, both along its normal, is 27.2 mV m/N, along (x, y, z) = (0.19, 0.61, 0.77). The largest shear coefficient of any cut is 3.8 pC/N in size, with the field along (x, y, z) = (0.07, 0.00, 1.00), and the shear in a plane that contains the field. The hydrostatic coefficient, which is the polarisation that an equal pressure on all sides gives, is 1.8 pC/N in size. For a field along the polar axis, in whichever sense gives the larger result, the least of the three principal strain coefficients is 0.3 pC/N. That is no further from zero than its error of 0.8 pC/N, so its sign isn't settled.", "A comparison in PBEsol, with a U of 5 eV on Ag, on the crystal relaxed again, gave no result. In PBEsol+U the crystal has no gap, so it screens a steady field completely. That relaxation, and any run in PBEsol with phonons or Berry phases, count in this record's times, but not in its values.", "The remaining notes are on the crystal's structure and ground state.", "The crystal's relaxation began in space group R32 with 20 atoms in the primitive cell, and didn't keep that symmetry.", "The magnetic order is undecided, since the states that were compared may fill their orbitals differently.", "Against the structure on which the magnetic orders were first compared, the lowest one's relaxation shifts atoms by up to 0.26 Å.", "Without a U, the gap in r²SCAN of a compound with moments on an open d shell can be several times too narrow."]}, "run_times": {"this_property": ["r²SCAN finite-difference Γ-point phonons with their ground state (40 atoms, 108 k-points, spin-polarised): 44 min on 16 vCPUs (AMD EPYC).", "r²SCAN single point with Berry-phase polarisation, 134 runs (40 atoms, spin-polarised): from 50 s to 4.3 min (both of those: 144 k-points) on 16 vCPUs, summing to 5.1 h.", "HSE06 single point (40 atoms, 24 k-points, spin-polarised): 2.8 min on 16 vCPUs (Intel Xeon).", "HSE06 DFPT permittivity and Born charges with their ground state (40 atoms, 24 k-points, further k-points of its own for the field's response, spin-polarised): 36 min on 32 vCPUs (Intel Xeon).", "PBEsol+U single point, 2 runs (40 atoms, 24 k-points, spin-polarised): 16 to 18 s each on 16 vCPUs (AMD EPYC).", "PBEsol+U search for the lowest filling of the orbitals (40 atoms, 9 k-points, spin-polarised, light settings): 43 s on 4 vCPUs (AMD EPYC).", "PBEsol+U relaxation, 4 runs (40 atoms, spin-polarised): from 88 s (108 k-points, 3 steps) to 3.8 min (60 k-points, 16 steps) on 16 vCPUs (AMD EPYC), summing to 12 min.", "PBEsol+U single point with band energies (40 atoms, 224 k-points, bands at 348 k-points, spin-polarised): 4.9 min on 16 vCPUs (AMD EPYC).", "Together these used 118 vCPU-hours."]}}